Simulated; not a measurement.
{"material": "amorphous SiO₂/largely crystalline HfO₂ with an oxide layer of 75% C and 25% Lu", "family": "dipole layers between amorphous silica and largely crystalline hafnia", "design": {"dopant": "Lu", "codopant": "C", "share": 75}, "added_cations_1e14_per_cm2": {"C": 5.44, "Lu": 1.81}, "method": "Learned potentials made this structure. NEP89 quenched the two films, and PET-MAD relaxed them, and then, with every mass set to 25 u, melted the middle of the stack at 5000 K, held it at 3200 K for 4.5 ps, cooled it to 1400 K in 9 ps and then to 100 K, and relaxed it. r²SCAN at 500 eV (PAW, Γ point, dipole correction) then relaxed it for up to 12 steps, towards 0.12 eV/Å. Atoms tagged 0 stayed where the potentials put them, and those tagged 2 moved as one body. The undoped stacks' and crystalline oxides' values were calculated beforehand in the DFT code, with the same PAW files. A threshold shift is the vacuum step of a blank, which is the same stack with a layer of HfO₂, less this stack's. In trials with C alone, no chain of bonds joined the silica to the hafnia in 12 of 16 cells. The shift of such a cell is that of two separate faces with the oxide between them, and not of a bonded gate stack. About half of the carbon was free CO₂.", "check_against_measurements": "This method missed its check: for six elements, differences between mean shifts were 0.32 V off, where 0.25 was allowed and predicting no change gives 0.44. That supports a large change's direction, and not its size. The other quantities are unchecked. No measured shift was compared for C. No measured shift was compared for Lu.", "limits": "There is no silicon channel, gate metal or fixed charge, and the layer was put at the interface by hand. The potentials have no explicit long-range electrostatics. PET-MAD's energies favour large dipoles more than r²SCAN's do, so it probably exaggerates differences between layers. The slab's free faces can set its gap. The melt's height is fixed by an assumed volume for each oxide, which the added thickness mostly repeats.", "note": "This is one small glass. Its step scatters from glass to glass by 0.6 to 1.2 V, depending on the layer, so only the mean of many is a prediction. A state's shares are as the DFT code divides it among the atoms, and another division would give other shares.", "zero_of_the_shifts": "The blank only adds HfO₂ to HfO₂, which should shift nothing, yet its vacuum step lies 0.26 ± 0.05 V from that of the stack with no layer, for an unknown cause. So the zero of these shifts is unsure by about that much, and those from the blank were mostly more negative than the measured ones.", "threshold_shift_of_all_cells_V": {"mean": -0.466, "standard_error": 0.112, "cells": 119, "mean_from_the_stack_with_no_layer": -0.196}, "r2SCAN": {"vacuum_step_hafnia_less_silica_eV": -1.548, "slab_gap_eV": 4.032, "highest_filled_state_shares": {"Si": 0.0, "O": 0.94, "Hf": 0.06, "C": 0.0, "Lu": 0.0}, "lowest_empty_state_shares": {"Si": 0.0, "O": 0.4, "Hf": 0.44, "C": 0.16, "Lu": 0.0}, "threshold_shift_V": -0.079, "largest_force_left_eV_per_angstrom": 1.384, "dopants": {"C": {"effective_coordination_number": 2.65, "oxygen_bond_angstrom": 1.242, "share_of_its_oxygens_on_Si": 0.06, "share_of_its_oxygens_on_Hf": 0.56}, "Lu": {"effective_coordination_number": 5.57, "oxygen_bond_angstrom": 2.229, "share_of_its_oxygens_on_Si": 0.3, "share_of_its_oxygens_on_Hf": 0.4}}, "Si_O_Si_bridges": 45, "oxygens_on_one_Si": 6, "O_O_bonds": 0}, "structure_from_the_learned_potentials": {"cell_angstrom": [10.5, 10.5, 30.0], "elements": "Si Si O O Si O O Si O Si Si Si O O O O Si Si O O O O Si O O O O O Si O Si O O O O O Si O Si O Si O O O O O O O O O Si O Si Si Si Si O Si O O O O O Si Si O O O O O O Si O O O O O O Hf O O O O O Hf O O Hf O Hf O O Hf O O O Hf Hf O Hf Hf O O Hf O O O O Hf Hf O Hf Hf Hf O O O O Hf O O O O O O O Hf O Hf Hf O O Hf O O O O Hf Hf Hf O Hf O O O O C Lu O C O O O O O C O O O O C O Lu C O C O", "tags": "10011110111001011101001010100101101010011100011111101000111000010011101011221221211222222111112112122221121222212121111222111111212221212121112211111111111111111111111", "positions_angstrom": [[6.178, 8.793, 13.334], [10.06, 7.42, 6.327], [2.42, 7.739, 7.466], [3.804, 8.079, 9.798], [0.659, 3.154, 12.782], [0.685, 3.568, 9.397], [6.562, 4.659, 10.427], [6.4, 3.985, 6.874], [6.566, 5.292, 14.931], [2.698, 1.185, 12.06], [9.881, 1.848, 15.087], [7.18, 6.887, 6.021], [9.618, 8.591, 7.379], [4.254, 1.071, 12.365], [2.889, 2.609, 8.39], [1.006, 9.552, 10.299], [10.36, 3.851, 10.72], [7.742, 3.901, 9.613], [6.654, 5.325, 5.931], [0.666, 4.599, 11.961], [2.307, 5.9, 5.67], [6.117, 7.909, 5.29], [5.115, 4.664, 11.13], [0.992, 3.598, 6.864], [4.055, 4.175, 10.038], [8.722, 7.001, 5.461], [10.341, 8.896, 12.678], [6.251, 1.048, 8.438], [8.091, 9.01, 7.744], [5.095, 8.639, 12.11], [3.432, 8.661, 8.316], [2.372, 1.192, 10.47], [0.017, 3.094, 14.234], [0.709, 1.144, 8.311], [7.69, 9.313, 12.961], [4.889, 4.062, 7.443], [9.182, 9.566, 13.666], [2.571, 5.163, 8.144], [4.986, 8.916, 5.915], [2.43, 7.956, 11.966], [1.669, 0.235, 9.353], [9.044, 8.872, 15.137], [0.806, 8.001, 5.423], [0.138, 6.085, 7.088], [6.625, 2.439, 6.293], [5.261, 3.463, 12.216], [6.479, 1.046, 11.139], [9.78, 7.371, 17.596], [8.073, 2.287, 9.677], [9.039, 4.621, 10.249], [3.96, 7.684, 11.374], [2.778, 10.134, 8.309], [1.265, 9.144, 11.898], [1.266, 2.675, 8.199], [3.678, 4.028, 8.51], [6.469, 0.862, 6.813], [4.546, 6.146, 11.589], [5.679, 1.848, 12.376], [5.613, 9.485, 14.656], [7.447, 4.266, 8.073], [7.717, 10.283, 6.757], [4.834, 8.659, 7.522], [3.55, 8.438, 5.229], [7.239, 0.85, 9.698], [1.484, 5.181, 6.918], [7.299, 7.582, 7.507], [2.149, 2.52, 12.8], [7.931, 9.857, 9.253], [10.212, 2.458, 11.612], [5.354, 0.035, 5.888], [6.39, 1.747, 13.792], [2.321, 7.546, 5.851], [5.364, 6.931, 15.693], [10.183, 10.022, 17.888], [3.654, 4.231, 24.72], [6.099, 7.725, 24.768], [2.548, 0.956, 21.106], [6.418, 5.973, 22.956], [7.535, 0.725, 23.236], [7.721, 4.141, 21.115], [3.698, 5.97, 22.76], [0.01, 5.287, 17.7], [2.767, 0.261, 17.656], [8.952, 9.473, 22.759], [7.536, 4.224, 23.242], [8.906, 7.726, 24.716], [3.652, 0.726, 24.711], [2.287, 7.722, 23.237], [6.094, 0.721, 24.761], [6.759, 0.561, 19.119], [10.205, 4.28, 20.782], [10.333, 0.749, 20.291], [9.248, 9.67, 20.728], [2.419, 4.118, 20.971], [8.9, 0.727, 24.712], [8.025, 9.37, 19.2], [6.685, 5.785, 17.07], [10.2, 5.973, 24.345], [3.219, 2.262, 18.451], [2.287, 4.224, 23.242], [4.952, 9.471, 24.339], [6.417, 2.475, 22.953], [1.172, 9.474, 22.958], [3.646, 2.433, 20.676], [1.935, 10.4, 12.678], [6.098, 4.22, 24.771], [9.612, 0.605, 14.016], [8.946, 2.478, 22.759], [4.949, 5.972, 24.347], [2.284, 0.725, 23.24], [3.697, 2.481, 22.761], [6.483, 3.82, 19.437], [7.539, 7.723, 23.241], [1.157, 4.617, 19.318], [1.168, 5.973, 22.95], [2.738, 5.652, 18.861], [0.374, 6.508, 20.105], [6.277, 3.838, 17.408], [8.881, 5.796, 20.692], [8.904, 4.231, 24.717], [3.7, 9.471, 22.755], [1.167, 2.474, 22.95], [5.495, 1.944, 19.848], [5.112, 7.482, 20.896], [4.294, 3.207, 15.254], [5.461, 9.508, 18.961], [8.682, 9.098, 17.047], [5.39, 6.19, 18.683], [10.199, 9.472, 24.346], [0.855, 1.029, 18.073], [0.849, 7.721, 24.767], [0.843, 0.725, 24.769], [4.949, 2.474, 24.346], [7.81, 0.676, 21.055], [0.847, 4.221, 24.768], [7.97, 2.377, 19.088], [3.656, 7.724, 24.71], [3.938, 5.957, 20.426], [10.198, 2.474, 24.344], [6.429, 7.803, 19.54], [7.755, 5.668, 19.048], [9.334, 2.448, 20.567], [6.423, 9.472, 22.948], [8.946, 5.975, 22.759], [2.242, 7.413, 20.945], [3.214, 5.003, 14.27], [1.065, 7.545, 20.477], [6.551, 2.101, 15.821], [8.683, 5.749, 16.538], [2.291, 7.781, 16.052], [0.513, 8.664, 20.413], [4.752, 1.109, 17.214], [0.513, 1.511, 16.226], [8.02, 7.67, 21.042], [0.407, 2.772, 18.937], [6.089, 6.448, 14.723], [7.124, 0.152, 17.058], [3.156, 8.227, 16.697], [6.978, 7.896, 17.376], [1.428, 7.363, 15.425], [9.66, 6.137, 17.274], [8.541, 2.304, 15.797], [5.332, 9.237, 16.695], [3.754, 4.098, 14.737], [4.967, 4.266, 20.643], [3.608, 1.233, 17.771], [6.398, 7.113, 13.673]]}, "structure_after_r2SCAN": {"cell_angstrom": [10.5, 10.5, 30.0], "elements": "Si Si O O Si O O Si O Si Si Si O O O O Si Si O O O O Si O O O O O Si O Si O O O O O Si O Si O Si O O O O O O O O O Si O Si Si Si Si O Si O O O O O Si Si O O O O O O Si O O O O O O Hf O O O O O Hf O O Hf O Hf O O Hf O O O Hf Hf O Hf Hf O O Hf O O O O Hf Hf O Hf Hf Hf O O O O Hf O O O O O O O Hf O Hf Hf O O Hf O O O O Hf Hf Hf O Hf O O O O C Lu O C O O O O O C O O O O C O Lu C O C O", "tags": "10011110111001011101001010100101101010011100011111101000111000010011101011221221211222222111112112122221121222212121111222111111212221212121112211111111111111111111111", "positions_angstrom": [[6.255, 8.447, 13.157], [10.06, 7.42, 6.327], [2.42, 7.739, 7.466], [3.851, 7.991, 9.745], [0.529, 2.742, 12.829], [0.706, 3.521, 9.453], [6.562, 4.494, 10.455], [6.4, 3.985, 6.874], [6.557, 4.803, 14.422], [2.645, 0.911, 12.044], [9.909, 1.067, 14.973], [7.18, 6.887, 6.021], [9.618, 8.591, 7.379], [4.215, 0.833, 12.301], [2.889, 2.609, 8.39], [1.023, 9.394, 10.137], [10.338, 3.647, 10.784], [7.759, 3.823, 9.6], [6.654, 5.325, 5.931], [0.559, 4.256, 12.15], [2.307, 5.9, 5.67], [6.117, 7.909, 5.29], [5.111, 4.488, 11.136], [0.992, 3.598, 6.864], [4.037, 4.102, 10.034], [8.722, 7.001, 5.461], [10.355, 8.412, 12.319], [6.251, 1.048, 8.438], [8.091, 9.01, 7.744], [5.053, 8.427, 12.069], [3.432, 8.661, 8.316], [2.296, 1.097, 10.475], [-0.132, 2.476, 14.256], [0.709, 1.144, 8.311], [7.711, 8.956, 12.638], [4.889, 4.062, 7.443], [9.211, 8.984, 13.333], [2.571, 5.163, 8.144], [4.986, 8.916, 5.915], [2.41, 7.647, 11.791], [1.631, 0.186, 9.312], [9.057, 8.074, 14.667], [0.806, 8.001, 5.423], [0.138, 6.085, 7.088], [6.625, 2.439, 6.293], [5.184, 3.243, 12.17], [6.446, 0.914, 11.052], [9.681, 6.118, 17.328], [8.1, 2.212, 9.638], [9.046, 4.482, 10.325], [3.964, 7.478, 11.284], [2.778, 10.134, 8.309], [1.278, 8.84, 11.678], [1.266, 2.675, 8.199], [3.678, 4.028, 8.51], [6.469, 0.862, 6.813], [4.564, 5.971, 11.589], [5.624, 1.642, 12.28], [5.842, 9.126, 14.562], [7.447, 4.266, 8.073], [7.717, 10.283, 6.757], [4.834, 8.659, 7.522], [3.55, 8.438, 5.229], [7.256, 0.791, 9.659], [1.484, 5.181, 6.918], [7.299, 7.582, 7.507], [2.039, 2.152, 12.886], [7.948, 9.819, 9.239], [10.165, 2.168, 11.534], [5.354, 0.035, 5.888], [6.402, 1.472, 13.637], [2.321, 7.546, 5.851], [5.158, 6.331, 15.114], [10.362, 8.77, 17.286], [3.873, 2.893, 24.223], [6.319, 6.387, 24.271], [2.723, -0.365, 20.592], [6.638, 4.635, 22.458], [7.755, -0.613, 22.738], [7.879, 2.816, 20.592], [3.918, 4.632, 22.262], [-0.63, 3.982, 18.045], [2.924, -0.99, 17.127], [9.172, 8.135, 22.262], [7.756, 2.886, 22.744], [9.126, 6.388, 24.219], [3.872, -0.612, 24.214], [2.507, 6.384, 22.74], [6.314, -0.617, 24.263], [6.939, -0.718, 18.778], [10.334, 2.968, 20.494], [10.47, -0.582, 19.705], [9.459, 8.3, 20.242], [2.58, 2.824, 20.514], [9.12, -0.611, 24.215], [8.18, 8.066, 18.756], [6.5, 4.702, 16.54], [10.42, 4.635, 23.848], [3.225, 0.986, 18.049], [2.507, 2.886, 22.745], [5.172, 8.133, 23.842], [6.637, 1.137, 22.456], [1.392, 8.136, 22.46], [3.802, 1.134, 20.203], [1.93, 10.049, 12.545], [6.318, 2.882, 24.274], [9.655, -0.022, 13.763], [9.166, 1.14, 22.262], [5.169, 4.634, 23.85], [2.504, -0.613, 22.743], [3.917, 1.143, 22.264], [6.641, 2.514, 18.92], [7.758, 6.385, 22.744], [1.239, 3.315, 19.035], [1.388, 4.635, 22.453], [2.676, 4.417, 18.348], [0.566, 5.254, 19.923], [6.243, 2.735, 16.932], [9.015, 4.485, 20.128], [9.124, 2.893, 24.22], [3.92, 8.133, 22.258], [1.387, 1.136, 22.453], [5.638, 0.668, 19.434], [5.338, 6.125, 20.463], [3.881, 2.096, 15.198], [5.569, 8.29, 18.588], [8.738, 7.936, 16.589], [5.186, 5.317, 18.015], [10.419, 8.135, 23.849], [0.998, -0.228, 17.699], [1.069, 6.383, 24.27], [1.063, -0.613, 24.272], [5.169, 1.136, 23.849], [8.037, -0.649, 20.606], [1.067, 2.883, 24.27], [8.101, 1.072, 18.627], [3.876, 6.386, 24.212], [4.052, 4.761, 19.804], [10.418, 1.136, 23.847], [6.562, 6.54, 19.072], [7.462, 4.529, 18.725], [9.49, 1.147, 20.103], [6.643, 8.134, 22.45], [9.166, 4.637, 22.262], [2.49, 6.221, 20.459], [3.167, 4.209, 14.541], [1.285, 6.317, 20.028], [6.598, 0.828, 15.544], [8.555, 4.505, 16.279], [2.08, 6.513, 15.872], [0.785, 7.438, 19.772], [4.871, -0.027, 16.866], [0.624, 0.577, 15.956], [8.257, 6.362, 20.557], [0.504, 1.516, 18.573], [6.072, 5.974, 14.292], [7.27, -1.066, 16.778], [2.992, 6.983, 16.427], [7.018, 6.72, 16.847], [1.166, 6.071, 15.33], [9.373, 4.89, 17.18], [8.569, 1.277, 15.77], [5.253, 8.157, 16.418], [3.51, 3.144, 14.847], [5.053, 3.059, 19.94], [3.698, 0.018, 17.34], [6.566, 6.779, 13.42]]}, "run_times": ["melt and quench of 2 cells with the learned potential PET-MAD, 64 runs (167 atoms): 2,391 to 5,762 s each on 4 vCPUs (AMD EPYC, Intel Xeon).", "r²SCAN relaxation, 122 runs (167 atoms): 195 to 1,183 s each on 16 vCPUs (AMD EPYC, Intel Xeon).", "HSE06 single point, 4 runs (167 atoms): 502 to 599 s each on 16 vCPUs (AMD EPYC).", "r²SCAN relaxation (167 atoms): 534 s on 16 vCPUs (AMD EPYC)."]}